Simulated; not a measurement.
{"formula": "Sr3LaFe2O8", "space_group": "Amm2", "property": "effective masses", "method": {"name": "r²SCAN+U without spin–orbit coupling or phonons, as the bare bands' conductivity masses, averaged over each edge's carriers at 300 K", "program": "The DFT code and BoltzTraP2 26.3.1"}, "notes": ["A carrier's mass is the harmonic mean over directions.", "The distance to the next band is the least at one k-point, among the states within 0.1 eV of the edge.", "The moments are held in their order, which a real crystal may have lost at 300 K. Another order, even of nearly the same energy, can halve or double a heavy mass.", "Values are capped at 50 mₑ. A heavier mass is only rough, and the interpolation's noise can make it far too light.", "These masses can depend strongly on the U, and with the same U two codes differed by a quarter in one of our tests. Real carriers in such a crystal may hop as small polarons, which are left out.", "The remaining notes are on the crystal's structure and ground state.", "In our tests on oxides, the gap in r²SCAN with a U missed measured ones by 0.5 eV on average, and was about as often too wide as too narrow.", "r²SCAN+U can choose the wrong magnetic order, or give one to a crystal that really has none."], "caution": "Some of these results are doubtful; see the notes after them.", "values": {"electron_mass_mₑ": 0.33, "electron_masses_by_direction_mₑ": {"along b": 0.15, "along a": 0.4, "along c": "over 50"}, "electron_density_of_states_mass_mₑ": 0.91, "effective_density_of_conduction_states_at_300_K_per_cm3": 2.2e+19, "distance_to_the_next_conduction_band_of_its_spin_eV": 1.61, "hole_mass_mₑ": 3.3, "hole_masses_by_direction_mₑ": {"along b": 2.3, "along a": 2.5, "along c": 13}, "hole_density_of_states_mass_mₑ": 3.5, "effective_density_of_valence_states_at_300_K_per_cm3": 1.7e+20, "distance_to_the_next_valence_band_of_its_spin_eV": 0.71}, "structure": {"cell": {"a": 5.427, "b": 5.42, "c": 12.744}, "sites": [["Sr", "2a", 0, 0, 0], ["Sr", "2a", 0, 0, 0.2885], ["Sr", "2b", 0.5, 0, 0.4994], ["La", "2b", 0.5, 0, 0.7872], ["Fe", "2a", 0, 0, 0.6397], ["Fe", "2b", 0.5, 0, 0.145], ["O", "2a", 0, 0, 0.4856], ["O", "2a", 0, 0, 0.8031], ["O", "2b", 0.5, 0, 0.3087], ["O", "2b", 0.5, 0, 0.9682], ["O", "8f", 0.257, 0.247, 0.1451]], "relaxed_in": "r²SCAN+U (U = 2.5 eV on Fe)", "starting_structure": "a guess, made by putting other elements into another crystal's structure, and relaxing or resizing it with learned potentials"}, "ground_state": {"method": "r²SCAN+U", "program": "dft", "energy_above_hull_meV_per_atom": 7, "magnetic_order": "antiferromagnetic"}, "notes_on_the_results": {"notes": ["Electrons: 0.15 mₑ along b, 0.40 along a and 6300 along c, with a harmonic mean of 0.33. Their density-of-states mass, with all bands and valleys, is 0.91 mₑ. At the edge's own wavevector, the next band of its spin lies 1.77 eV higher. Among the states within 0.1 eV of the edge, that vertical distance falls to about 1.61 eV.", "The gap of these bands, 0.19 eV, is well under HSE06's, 0.97, but HSE06 can overstate the gaps of such compounds, so either may be the nearer.", "The real crystal may be a metal, without these band edges.", "The magnetic cell is twice as large as the crystal's primitive cell. That folds the bands, so the next band can be the same one, brought from another wavevector."], "on_the_method": {"known_error": "We have no test on magnets or on bands as narrow as its holes', whose masses depend strongly on the functional and the U, and whose real carriers often hop as small polarons."}}, "run_times": {"this_property": ["r²SCAN+U single point with band energies, 7 runs (28 atoms, 144 k-points, spin-polarised): from 27 s (bands at 1 k-point) to 4.6 min (bands at 320 k-points) on 16 vCPUs (AMD EPYC), summing to 19 min.", "BoltzTraP2, band interpolation and Boltzmann transport (28 atoms, 6 bands, 743 irreducible k-points): 24 s on 4 vCPUs (AMD EPYC).", "Together these used 5.0 vCPU-hours."]}}